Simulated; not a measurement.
{"formula": "SrSnI4", "space_group": "C2/m", "property": "relaxed structure and formation energy", "method": {"name": "r²SCAN+rVV10", "program": "our DFT code", "known_error": "On layered crystals in our tests, it missed measured formation enthalpies by 0.08 eV per atom and volumes by 1.9% on average. Its competing phases and elements may have used any of our builds. Put on one zero, their energies agreed within 0.13 meV per atom in nine of ten, but about one magnetic run in fifty ended in another state."}, "notes": ["A learned potential took the relaxation's first steps, and DFT finished it. No distortion of lower symmetry was looked for, except any that an order of spins or orbitals brings, so the crystal may be unstable against one.", "The values with spin–orbit coupling rest on a further run, with no atom moved. All the others leave it out. In our tests on six compounds, our DFT code and VASP differed by 0.01 eV per atom on average in the coupling's effect on the formation energy.", "The hull is built from a list of measured and predicted phases of these elements, in the same method. Most of those were relaxed by a learned potential and then loosely by DFT, which in a few left the potential's cell as it was.", "A label such as I1 counts that element's sites, in the structure's order.", "Our list of phases has no other structure of this formula, so none was compared.", "The gap of a halide in r²SCAN+rVV10 is typically 25 to 35% too narrow, by our tests.", "With spin–orbit coupling a gap in r²SCAN+rVV10 is usually too narrow, so it needn't be nearer the real one than the gap without."], "structure": {"cell": {"a": 16.067, "b": 4.606, "c": 8.037, "beta": 119.8}, "sites": [["Sr", "2a", 0, 0, 0], ["Sn", "2d", 0, 0.5, 0.5], ["I", "4i", 0.1304, 0, 0.7898], ["I", "4i", 0.3692, 0, 0.6946]], "relaxed_in": "r²SCAN+rVV10", "before_relaxation": {"source": "a calculated one, made by putting other elements into a structure from the Materials Project or the Crystallography Open Database and relaxing it with the learned potential PET-OMat", "space_group": "C2/m", "cell": {"a": 17.045, "b": 4.725, "c": 8.219, "beta": 118.64}, "sites": [["Sr", "2a", 0, 0, 0], ["Sn", "2d", 0, 0.5, 0.5], ["I", "4i", 0.1195, 0, 0.7787], ["I", "4i", 0.3794, 0, 0.7052]]}}, "values": {"formation_energy_eV_per_atom": -1.224, "energy_above_hull_meV_per_atom": 10, "cohesive_energy_eV_per_atom": 3.09, "band_gap_eV": 2.45, "gap_is_direct": false, "least_direct_gap_eV": 2.57, "density_g_per_cm3": 4.59, "volume_Å3_per_atom": 43.01, "magnetic_order": "none", "formation_energy_with_spin_orbit_eV_per_atom": -1.204, "band_gap_with_spin_orbit_eV": 2.3, "least_direct_gap_with_spin_orbit_eV": 2.42, "dimensions_of_bonding": 2, "is_polar": false, "nearest_neighbours_Å": {"Sn–I": 3.18, "Sr–I": 3.26}, "neighbours": {"Sr": "6 I (4 at 3.26 and 2 at 3.28 Å) [SrI₆ octahedron]", "Sn": "6 I (2 at 3.18 and 4 at 3.20 Å) [SnI₆ octahedron]", "I1": "2 Sn at 3.20 Å and 1 Sr at 3.28 Å", "I2": "1 Sn at 3.18 Å and 2 Sr at 3.26 Å"}, "lowest_mixture_of_other_formulas": [{"formula": "SrI2", "space_group": "Pnma", "share_of_atoms": 0.5, "formation_energy_eV_per_atom": -1.944, "structure_is_from": "the Materials Project"}, {"formula": "SnI2", "space_group": "P3m1", "share_of_atoms": 0.5, "formation_energy_eV_per_atom": -0.523, "structure_is_by_analogy": true}], "energy_above_that_mixture_meV_per_atom": 10}, "notes_on_the_results": {"notes": ["Through its 6 I, Sr shares edges with 2 Sr and 4 Sn. Through its 6 I, Sn shares edges with 4 Sr and 2 Sn.", "The strongest bonds, judged by their lengths, form layers, and the shortest contact between those is I–I at 4.23 Å.", "The formation energy is relative to fcc Sr (ferromagnetic in r²SCAN+rVV10, unlike the real metal; the moments lower that metal by about 8 meV per Sr atom), grey Sn and solid I₂.", "No moments survive from a start with parallel spins.", "The band gap is indirect, from the zone-boundary point k = (0, 0, 0.5) to the zone-boundary point k = (1, 0, 0). The least direct gap lies at the zone-boundary point k = (0, 0, 0.5). Here k is in the reciprocal axes of the conventional cell."]}, "run_times": {"relaxation_and_ground_state": ["Our DFT code, r²SCAN+rVV10 single point, 2 runs (6 atoms): 9 s (24 k-points) and 16 s (45 k-points, spin-polarised) on 4 vCPUs (Intel Xeon).", "Our DFT code, r²SCAN+rVV10 relaxation (6 atoms, 45 k-points, 6 steps): 18 s on 4 vCPUs (Intel Xeon).", "Our DFT code, r²SCAN+rVV10 relaxation (6 atoms, 144 k-points, 4 steps): 9 s on 16 vCPUs (Intel Xeon).", "Our DFT code, r²SCAN+rVV10 single point with band energies (6 atoms, 45 k-points, bands at 101 k-points): 7 s on 16 vCPUs (Intel Xeon).", "Our DFT code, r²SCAN+rVV10 single point with band energies, 2 runs (6 atoms, 45 k-points): 9 s (bands at 10 k-points) and 20 s (bands at 42 k-points) on 4 vCPUs (Intel Xeon).", "Our DFT code, r²SCAN+rVV10+SOC single point with band energies, 2 runs (6 atoms, 24 k-points): 8 s (with a search for the band edges over many further k-points) and 9 s (bands at 11 k-points) on 16 vCPUs (Intel Xeon).", "Together these used 14 vCPU-minutes."]}}